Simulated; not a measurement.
{"formula": "Ag2AlCr2S6", "space_group": "C2/m", "property": "electric field gradients and quadrupole couplings", "method": {"name": "r²SCAN", "program": "dft", "known_error": "In our tests on 74 crystals, none a known magnet or with a U, 83 quadrupole couplings lay typically 10% from the measured ones, but small ones can be far off, and in four salts with nearly degenerate d orbitals Fe's Mössbauer splittings were mostly 1.6 to 3 times too large."}, "notes": ["The gradients are for atoms at rest. Vzz is the tensor's principal value of largest size. A coupling is the size of eQVzz/h, for the isotope's tabulated quadrupole moment Q (Stone, IAEA, INDC(NDS)-0833, 2021). A site's number counts its element's sites in the structure's order.", "The gradients are those of the magnetic state, whose order, uneven filling of the orbitals or slight distortion can give a site a gradient or an asymmetry that the structure's symmetry forbids. Where it makes a site's atoms differ, the largest is given. An NQR line leaves out the hyperfine field of that order, which would split it.", "The remaining notes are on the crystal's structure and ground state.", "r²SCAN can give a metal moments that are too large, or that the real one lacks, and can choose the wrong order."], "caution": "Some of these results are doubtful; see the notes after them.", "structure": {"cell": {"a": 6.083, "b": 10.142, "c": 7.535, "beta": 105.76}, "sites": [["Ag", "4g", 0, 0.1671, 0], ["Al", "2c", 0, 0, 0.5], ["Cr", "4h", 0, 0.3496, 0.5], ["S", "4i", 0.3915, 0, 0.6934], ["S", "8j", 0.1083, 0.1694, 0.3251]], "relaxed_in": "r²SCAN", "starting_structure": "a calculated one from the Alexandria database"}, "values": {"sites": {"Ag": {"Vzz_1e21_V_per_m2": -21.2, "asymmetry": 0.0}, "Al": {"Vzz_1e21_V_per_m2": 0.52, "asymmetry": 0.17, "Vzz_axis": "towards a neighbouring S", "isotope": "27Al", "quadrupole_coupling_size_MHz": 1.83, "highest_NQR_line_MHz": 0.545}, "Cr": {"Vzz_1e21_V_per_m2": 3.07, "asymmetry": 0.46, "isotope": "53Cr", "quadrupole_coupling_size_MHz": 11.1, "highest_NQR_line_MHz": 5.76}, "S1": {"Vzz_1e21_V_per_m2": 6.59, "asymmetry": 0.89, "isotope": "33S", "quadrupole_coupling_size_MHz": 11.1, "highest_NQR_line_MHz": 6.23}, "S2": {"Vzz_1e21_V_per_m2": -3.54, "asymmetry": 0.85, "isotope": "33S", "quadrupole_coupling_size_MHz": 5.95, "highest_NQR_line_MHz": 3.31}}}, "ground_state": {"method": "r²SCAN", "program": "dft", "energy_above_hull_meV_per_atom": 87, "magnetic_order": "antiferromagnetic", "kind_of_order_is_decided_in_this_method": false}, "notes_on_the_results": {"notes": ["By Löwdin's projections, Al's p orbital along the axis of Vzz holds 0.58 electrons, and the two across it 0.59 each on average. These counts move charge from anions to cations, so they compare only between sites with like neighbours, and to about 0.03 electron. In our tests an imbalance of under 0.2 electron followed the gradient poorly.", "At Ag, Cr, S1 and S2, a coarser mesh of k-points may change the gradient by up to a quarter, or by 0.04 × 10²¹ V/m² where it is small.", "Where the asymmetry is near 1, Vzz's sign and axis say little.", "The remaining notes are on the crystal's structure and ground state.", "The magnetic order is undecided, since the lowest states are too close to rank with confidence.", "The ground state's bands, in r²SCAN, touch or overlap only slightly, and that functional can close a real gap."]}, "run_times": {"this_property": ["r²SCAN single point with electric field gradients, 2 runs (22 atoms, spin-polarised): 64 s (243 k-points) and 2.1 min (484 k-points) on 16 vCPUs (AMD EPYC).", "r²SCAN single point (22 atoms, 240 k-points, spin-polarised): 1.7 min on 16 vCPUs (AMD EPYC).", "Together these used 78 vCPU-minutes."]}}